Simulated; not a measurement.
{"formula": "Y3CuSiSe7", "space_group": "P6_3", "property": "lattice thermal conductivity", "of": {"temperature_K": 300}, "method": {"name": "the phonons' Boltzmann equation with three-phonon, four-phonon and isotope scattering, and wave-like tunnelling between branches, on forces from r²SCAN", "program": "The DFT code, phono3py 4.13 and FourPhonon 1.3, with our own scripts for the force constants", "known_error": "In our test of r²SCAN near 300 K on 44 crystals that are bonded in three dimensions, it lay typically 13% above single crystals' measured values and 50% above polycrystals', and one in ten was off by a factor of 2."}, "notes": ["The crystal is taken as perfectly ordered, and any mixing of its elements on one kind of site, as in a solid solution, would usually lower the conductivity, and greatly if their masses differ widely.", "The conductivity is a mean over directions, for the perfect lattice as it is at 0 K, whether or not that survives to this temperature.", "The force constants were fitted to the forces in 58 randomly displaced supercells, with Born charges found by perturbation theory with r²SCAN.", "The strongest bonds set the cubic forces' share, which says little of a loosely held atom.", "The carriers' medians are weighted by the heat that each mode carries, and that of the free path needn't be the product of the other two. These medians follow whichever modes still carry the heat, so more scattering can raise them.", "Branches are counted from the lowest at each wavevector.", "The phonons' mesh has 275 wavevectors, and a listed mode's share of the heat is that of all its equivalent wavevectors together. The modes nearest Γ also stand for the longer waves that the mesh misses, so their shares, and those of the lowest frequencies, depend on the mesh.", "Tunnelling between branches is in the conductivity, and is left out of the shares of the heat and of the medians.", "An element's sites are numbered in the order in which the structure lists them.", "Wavevectors q are in the reciprocal axes of the conventional cell.", "The remaining notes are on the crystal's structure and ground state.", "r²SCAN puts Cu's and Ag's filled d levels too high, so such a compound's gap is typically 0.6 to 1.1 eV too narrow, and can close."], "structure": {"cell": {"a": 10.311, "c": 6.033}, "sites": [["Y", "6c", 0.1344, 0.3565, 0], ["Cu", "2a", 0, 0, 0.4474], ["Si", "2b", "1/3", "2/3", 0.5906], ["Se", "2b", "1/3", "2/3", 0.2169], ["Se", "6c", 0.1002, 0.26, 0.4642], ["Se", "6c", 0.1013, 0.5784, 0.7429]], "relaxed_in": "r²SCAN", "starting_structure": "a calculated one from the Materials Project"}, "values": {"conductivity_W_per_m_K": 1.4, "conductivity_by_axis_W_per_m_K": {"a": 1.4, "b": 1.4, "c": 1.4}, "isotopically_pure_conductivity_W_per_m_K": 1.4, "conductivity_in_100_nm_grains_W_per_m_K": 1.1, "conductivity_by_axis_within_one_100_nm_grain_W_per_m_K": {"a": 1.1, "b": 1.1, "c": 1.1}, "frequency_below_which_heat_is_carried_in_100_nm_grains_cm-1": {"50%": 39, "90%": 127}, "percent_of_heat_by_the_lowest_three_branches_in_100_nm_grains": 62, "lattice_thermal_diffusivity_mm2_per_s": 0.82, "isochoric_heat_capacity_MJ_per_m3_K": 1.68, "heat_carriers": {"median_free_path_nm": 24, "median_speed_km_per_s": 2.2, "median_lifetime_ps": 10.0, "percent_of_heat_capacity_that_carries_half_the_heat": 0.51}, "frequency_below_which_heat_is_carried_cm-1": {"50%": 36, "90%": 110}, "percent_of_heat_by_frequency_cm-1": {"0 to 20": 21, "20 to 40": 42, "40 to 60": 13, "60 to 80": 9, "80 to 100": 4, "100 to 120": 3, "120 to 140": 3, "140 to 160": 3, "over 160": 3}, "percent_of_heat_by_branch": {"1": 21, "2": 27, "3": 23, "4": 4, "5": 4, "6": 1, "7 to 72": 20}, "modes_that_carry_the_most_heat": [{"branch": 3, "at": "q = (1/5, 0, 0)", "equivalent_wavevectors": 6, "frequency_cm-1": 33, "speed_km_per_s": 4.2, "lifetime_ps": 17, "percent_of_heat": 8.7}, {"branch": 3, "at": "q = (1/5, 0, 1/11)", "equivalent_wavevectors": 12, "frequency_cm-1": 39, "speed_km_per_s": 3.9, "lifetime_ps": 10, "percent_of_heat": 7.3}, {"branch": 2, "at": "q = (1/5, 0, 1/11)", "equivalent_wavevectors": 12, "frequency_cm-1": 22, "speed_km_per_s": 2.4, "lifetime_ps": 22, "percent_of_heat": 5.9}, {"branch": 2, "at": "q = (1/5, 0, 0)", "equivalent_wavevectors": 6, "frequency_cm-1": 19, "speed_km_per_s": 2.4, "lifetime_ps": 31, "percent_of_heat": 5.4}, {"branch": 1, "at": "q = (1/5, 0, 0)", "equivalent_wavevectors": 6, "frequency_cm-1": 18, "speed_km_per_s": 2.4, "lifetime_ps": 28, "percent_of_heat": 4.7}, {"branch": 1, "at": "q = (1/5, 0, 1/11)", "equivalent_wavevectors": 12, "frequency_cm-1": 19, "speed_km_per_s": 2.0, "lifetime_ps": 19, "percent_of_heat": 3.8}, {"branch": 3, "at": "q = (0, 0, 1/11)", "equivalent_wavevectors": 2, "frequency_cm-1": 19, "speed_km_per_s": 3.7, "lifetime_ps": 33, "percent_of_heat": 2.9}, {"branch": 2, "at": "q = (1/5, 0, 2/11)", "equivalent_wavevectors": 12, "frequency_cm-1": 30, "speed_km_per_s": 2.3, "lifetime_ps": 13, "percent_of_heat": 2.3}], "heat_capacity_weighted_anharmonic_linewidth_percent_of_frequency": 2.0, "cubic_forces_at_classical_thermal_displacements_percent_of_harmonic": 17, "four_phonon_percent_of_heat_carrying_phonons_scattering": 8, "tunnelling_percent_of_conductivity": 18}, "ground_state": {"method": "r²SCAN", "program": "dft", "energy_above_hull_meV_per_atom": 0, "magnetic_order": "none"}, "notes_on_the_results": {"notes": ["The conductivity would be 10% higher without four-phonon scattering, and unchanged in the relaxation-time approximation.", "Our own correction for the longest sound waves, which phono3py's mesh samples poorly, gives 14% of the conductivity.", "The grains' walls are taken to scatter every phonon. The conductivity in grains includes 0.25 W/(m K) of tunnelling, which was calculated again with the walls' scattering added to the modes' widths. The values by axis within one grain include tunnelling.", "Tunnelling isn't calculated again for the mean values without four-phonon scattering and with one isotope of each element, but is held at 0.25 W/(m K).", "By the fitted force constants, the lowest optical mode at Γ is 44 cm⁻¹, moving the atoms mostly perpendicular to c, with 49% of its kinetic energy on Y and 46% on Se (31% on Se2 and 14% on Se3); and the lowest mode of the waves that double the cell, at M, is 39 cm⁻¹, with 56% of its kinetic energy on Se (39% on Se2 and 14% on Se3), 28% on Y and 15% on Cu. Under 40 cm⁻¹ the fit can be off by tens of cm⁻¹, and can hide a weak instability. A mode can be low because its atoms are heavy, so these shares needn't show which atom is held most loosely.", "A separate calculation of its harmonic spectrum, by frozen waves, found no imaginary mode at its own wavevectors."]}, "run_times": {"this_property": ["Drawing of randomly displaced supercells: 3 s on 4 vCPUs (AMD EPYC).", "r²SCAN single point, 62 runs: from 15 s (72 atoms, 4 k-points) to 2.0 min (120 atoms, 9 k-points) on 16 vCPUs, summing to 36 min.", "r²SCAN DFPT permittivity and Born charges with their ground state (24 atoms, 45 k-points, further k-points of its own for the field's response): 69 s on 16 vCPUs (AMD EPYC).", "phono3py and FourPhonon, phonon Boltzmann transport with three-phonon scattering and randomly sampled four-phonon processes, after a fit of force constants to given forces (24 atoms, 275 three-phonon q-points): 4.9 min on 16 vCPUs (AMD EPYC).", "Together these used 11 vCPU-hours."]}}